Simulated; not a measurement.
{"formula": "CePtSi2", "space_group": "Cmcm", "property": "altermagnetism and spin splitting", "method": {"name": "r²SCAN", "program": "dft", "known_error": "Its classing of a given order agreed with a second analysis for all 137 antiferromagnets in our tests, so it is as sure as the calculated order and structure."}, "notes": ["In the calculated order, spins are opposed in half of the Ce–Ce pairs at 4.08 Å and in all at 4.23 Å. The real crystal's pattern can be another.", "The values leave out spin–orbit coupling.", "The remaining notes are on the crystal's structure and ground state.", "r²SCAN leaves the 4f electron of trivalent Ce at the Fermi level, which can make an insulator a metal. A partly filled 4f shell has several states in r²SCAN, and a calculation can end in one that is up to 0.1 eV per atom above the lowest.", "r²SCAN can give a metal moments that are too large, or that the real one lacks, and can choose the wrong order."], "structure": {"cell": {"a": 4.294, "b": 16.749, "c": 4.235}, "sites": [["Ce", "4c", 0, 0.1043, 0.25], ["Pt", "4c", 0, 0.3201, 0.25], ["Si", "4c", 0, 0.4643, 0.25], ["Si", "4c", 0, 0.7509, 0.25]], "relaxed_in": "r²SCAN", "starting_structure": "a measured one from the Crystallography Open Database"}, "values": {"is_altermagnet": false, "largest_spin_moment_within_a_sphere_μB": 0.87}, "measured": ["Measured: ordered moment 0.45 μB (CeNiGe2-type orthorhombic, powder, for Ce, 0.3 K, neutron diffraction).", "Measured: ordered moment 0.45 μB (for Ce, averaged over a spin-density wave, at 0.3 K, by neutron diffraction, on a polycrystal)."], "ground_state": {"method": "r²SCAN", "program": "dft", "energy_above_hull_meV_per_atom": 0, "magnetic_order": "antiferromagnetic"}, "notes_on_the_results": {"notes": ["It isn't an altermagnet, since a translation takes one spin's atoms to the other's, which makes the two spins' bands the same at every k-point. None of the orders that were searched is one."]}}